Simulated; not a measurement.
{"formula": "Y3Fe5O12", "space_group": "Ia-3d", "property": "relaxed structure and ground state", "method": {"name": "r²SCAN+rVV10", "program": "dft", "in_general": "The crystal is relaxed with density functional theory in a plane-wave PAW code, using r²SCAN+rVV10, with spin. That is r²SCAN, a meta-GGA functional, with the nonlocal rVV10 term for dispersion forces. DFT starts from a learned potential's guess (PET-MAD or PET-OMat) where that lies near the starting structure, and from the starting structure too where the guess goes far. A few collinear magnetic orders are tried wherever a moment survives, and the relaxation keeps the starting symmetry unless such an order lowers it. All this is at 0 K, for perfectly ordered crystals, without zero-point energy, spin–orbit coupling or a Hubbard U."}, "values": {"volume_Å3_per_atom": 11.68, "density_g_per_cm3": 5.25, "formation_energy_eV_per_atom": -2.593, "cohesive_energy_eV_per_atom": 6.19, "band_gap_eV": 1.48, "least_direct_gap_eV": 1.6, "magnetic_order": "ferrimagnetic", "net_spin_moment_μB_per_formula_unit": 5.0, "largest_atomic_spin_moment_μB": 3.82}, "structure": {"cell": {"a": 12.317}, "sites": [["Y", "24c", 0.125, 0, 0.25], ["Fe", "16a", 0, 0, 0], ["Fe", "24d", 0.375, 0, 0.25], ["O", "96h", 0.0274, 0.057, 0.6503]], "relaxed_in": "r²SCAN+rVV10", "starting_structure": "a measured one from the Crystallography Open Database", "before_relaxation": {"space_group": "Ia-3d", "cell": {"a": 12.375}, "sites": [["Y", "24c", 0.125, 0, 0.25], ["Fe", "16a", 0, 0, 0], ["Fe", "24d", 0.375, 0, 0.25], ["O", "96h", 0.0269, 0.057, 0.6501]]}}, "measured": ["Measured at an unlisted temperature: a = 12.375 Å (Nakatsuka et al., Acta Crystallographica B, 1995; COD 2101364). The relaxed volume is 1.4% smaller. In the measured cell, the relaxed fractional coordinates put every atom within 0.01 Å of its measured place."], "notes_on_the_results": {"notes": ["Relaxed Y₃Fe₅O₁₂: space group Ia-3d, 80 atoms in the primitive cell, 11.68 Å³ per atom, 5.25 g/cm³", "Neighbours: Y has 8 O (4 at 2.35 and 4 at 2.42 Å). Fe1 has 6 O at 2.01 Å [FeO₆ octahedron, angles 84 to 96°]. Fe2 has 4 O at 1.86 Å [FeO₄ tetrahedron, angles 99 to 115°]. O has 2 Fe at 1.86 and 2.01 Å (126° apart) and 2 Y at 2.35 and 2.42 Å. The shortest Y–Fe distance is 3.08 Å, Fe–Fe 3.44 Å and Y–Y 3.77 Å.", "Formation energy: −2.593 eV per atom, from hcp Y (space group P6_3/mmc, ferromagnetic in r²SCAN+rVV10, unlike the real metal; the moments lower it by about 40 meV per atom), ferromagnetic bcc Fe (space group Im-3m) and O₂ molecules.", "Magnetism: ferrimagnetic, with a net moment of 5.00 μB per formula unit (μ₀M = 0.249 T). Spins are opposed in all of the Fe1–Fe2 pairs at 3.44 Å and in none of the Fe2–Fe2 pairs at 3.77 Å. The moments within atomic spheres, whose radii are about 0.4 of each atom's shortest bond and so grow with it, are Fe1 −3.82, Fe2 3.55, O 0.08 μB.", "This is the lowest state found from 79 collinear starts. On the structure relaxed from parallel spins, rougher runs with fewer k-points give the states these energies in meV per Fe, by the share of pairs that are opposed: this order (all of Fe1–Fe2 at 3.46 Å, none of Fe2–Fe2 at 3.79 Å and none of Fe1–Fe1 at 5.36 Å), −272; 5/6 of Fe1–Fe2 at 3.46 Å, 1/4 of Fe2–Fe2 at 3.79 Å and 1/4 of Fe1–Fe1 at 5.36 Å, −238; 3/4 of Fe1–Fe2 at 3.46 Å, half of Fe2–Fe2 at 3.79 Å and 5/8 of Fe1–Fe1 at 5.36 Å, −223; parallel, 0. With each relaxed and with the full k-points, this state lies 286 meV per Fe below parallel spins. The list leaves out further states, from −221 up.", "Band gap (r²SCAN+rVV10): 1.48 eV, from the top of the valence bands at Γ in the majority spin to the bottom of the conduction bands at Γ in the other. The least direct gap within one spin is 1.60 eV, at Γ."]}, "run_times": {"this_calculation": ["The learned potential PET-OMat, first guess at the structure, which DFT may not use (80 atoms): 10 s on 4 vCPUs (Intel Xeon).", "r²SCAN+rVV10 single point, 83 runs: from 17 s (80 atoms, 3×3×3 k-mesh, light settings) to 9.7 min (80 atoms, 3×3×3 k-mesh, spin-polarised, light settings) on 16 vCPUs, summing to 3.4 h.", "r²SCAN+rVV10 relaxation, 2 runs (80 atoms, 3×3×3 k-mesh, spin-polarised, 6 steps): 3.9 to 5.4 min each on 16 vCPUs.", "r²SCAN+rVV10 single point with band energies, 3 runs (80 atoms, 4×4×4 k-mesh, spin-polarised): from 98 s (bands at 8 k-points) to 2.6 min (bands at 2 k-points) on 16 vCPUs, summing to 6.5 min.", "Together these used 58 vCPU-hours."]}}